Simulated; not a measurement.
{"series": "A molecule breaks one of a surface atom's bonds (the proton's relay: none; the surface: Si(100)-(2×1), with one H on each dimer atom; the site: 1; the bond: to *GeH (a dimer bond); the atom's end groups: H; the atom's bonds to the solid: 3; the atom's replaced neighbours: 3 Ge)", "what_changes": "the etchant", "about": "These values are gathered from the members' own records, and the series may have further members that aren't given here. A pair of members is compared in the methods that have both. The methods disagree on it if two put it in opposite orders, each by more than any stated margin, and it's otherwise too close to tell if one is within that margin. Signs are counted likewise. A percentage is null where the mean size is within the margin. Agreement between methods doesn't show that they're right.", "quantities": [{"quantity": "the reaction energy, in eV", "methods_and_checks": [{"for": ["F₂", "H₂O₂"], "about": "Plane-wave PAW DFT on slabs in the DFT code, with no zero-point terms. A learned potential proposed the structures, r²SCAN+rVV10 converged them, and any other method is a single point on those. Where 17 saddles from the same search were set against experiments, mostly for small molecules on silicon and metals, r²SCAN+rVV10's energy from the gas was off by 0.38 eV on average (70% of their mean size), and too low in 16. Against seven measured activation energies of eliminations from silanes, halodisilanes and germanes in the gas, r²SCAN+rVV10 with zero-point terms was off by 0.18 eV on average (8%), and missed our mark on the changes between like reactions (0.28 eV off, or about 100% of their mean size). On those molecules ωB97M-V (7%) and CCSD(T) (5%) met our marks. The highest step of one atom's removal didn't predict the measured activation energies of eight whole etches of Si and SiO₂, and missed our mark. Three of those, all by halogens or their atoms, had a stage for which no path to a stable product was found, and the other five were off by 0.8 eV on average (about 80%). RPBE has no dispersion term, so can put a state that dispersion binds, as it does a large adsorbed molecule, far too high. The methods' agreement is therefore also counted without it."}, {"for": ["HCl"], "about": "Plane-wave PAW DFT on slabs in the DFT code, with no zero-point terms. A learned potential proposed the structures, r²SCAN+rVV10 converged them, and any other method is a single point on those. Where 17 saddles from the same search were set against experiments, mostly for small molecules on silicon and metals, r²SCAN+rVV10's energy from the gas was off by 0.38 eV on average (70% of their mean size), and too low in 16. Against seven measured activation energies of eliminations from silanes, halodisilanes and germanes in the gas, r²SCAN+rVV10 with zero-point terms was off by 0.18 eV on average (8%), and missed our mark on the changes between like reactions (0.28 eV off, or about 100% of their mean size). On those molecules ωB97M-V (7%) and CCSD(T) (5%) met our marks. The highest step of one atom's removal didn't predict the measured activation energies of eight whole etches of Si and SiO₂, and missed our mark. Three of those, all by halogens or their atoms, had a stage for which no path to a stable product was found, and the other five were off by 0.8 eV on average (about 80%). RPBE has no dispersion term, so can put a state that dispersion binds, as it does a large adsorbed molecule, far too high. The methods' agreement is therefore also counted without it. A value “on a cluster” is a hybrid's on the slab, corrected to the named method on a cluster that is cut from it, and so isn't independent of that hybrid's."}], "members": [{"member": "F₂", "note": "Its own record lists a doubt. A search for the etchant's first reaction there has a record of its own. It's to the lowest product found. The first search's product gives -7.06 eV in r²SCAN+rVV10.", "r²SCAN+rVV10": -7.2, "HSE06-D3(BJ)": -7.01, "rev-vdW-DF2": -6.86, "RPBE": -6.28, "ωB97M-V": -7.3}, {"member": "HCl", "note": "Its own record lists a doubt.", "r²SCAN+rVV10": -0.83, "CCSD(T) on a cluster": -0.8, "HSE06-D3(BJ)": -0.83, "rev-vdW-DF2": -0.77, "RPBE": -0.32, "ωB97M-V": -0.89}, {"member": "H₂O₂", "note": "Its own record lists a doubt. A search for the etchant's first reaction there has a record of its own.", "r²SCAN+rVV10": -4.64, "HSE06-D3(BJ)": -4.5, "rev-vdW-DF2": -4.37, "RPBE": -3.77, "ωB97M-V": -4.66}], "agreement": {"margin": 0.03, "all methods but RPBE and CCSD(T) on a cluster": {"on_each_member's_sign": {"agree": 3, "disagree": 0}, "on_each_pair's_order": {"agree": 3, "disagree": 0}}, "all methods": {"on_each_member's_sign": {"agree": 3, "disagree": 0}, "on_each_pair's_order": {"agree": 3, "disagree": 0}}, "HSE06-D3(BJ) against r²SCAN+rVV10": {"on_each_member's_sign": {"agree": 3, "disagree": 0}, "on_each_pair's_order": {"agree": 3, "disagree": 0}, "mean_difference": 0.11, "mean_absolute_difference_as_percent_of_the_mean_size": 2.6, "mean_absolute_difference_in_changes_between_members_as_percent_of_their_mean_size": 3.0}, "rev-vdW-DF2 against r²SCAN+rVV10": {"on_each_member's_sign": {"agree": 3, "disagree": 0}, "on_each_pair's_order": {"agree": 3, "disagree": 0}, "mean_difference": 0.223, "mean_absolute_difference_as_percent_of_the_mean_size": 5.3, "mean_absolute_difference_in_changes_between_members_as_percent_of_their_mean_size": 4.4}, "ωB97M-V against r²SCAN+rVV10": {"on_each_member's_sign": {"agree": 3, "disagree": 0}, "on_each_pair's_order": {"agree": 3, "disagree": 0}, "mean_difference": -0.06, "mean_absolute_difference_as_percent_of_the_mean_size": 1.4, "mean_absolute_difference_in_changes_between_members_as_percent_of_their_mean_size": 1.3}, "RPBE against r²SCAN+rVV10": {"on_each_member's_sign": {"agree": 3, "disagree": 0}, "on_each_pair's_order": {"agree": 3, "disagree": 0}, "mean_difference": 0.767, "mean_absolute_difference_as_percent_of_the_mean_size": 18.2, "mean_absolute_difference_in_changes_between_members_as_percent_of_their_mean_size": 6.4}}}]}